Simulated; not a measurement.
{"formula": "Rb2PbSeS2", "space_group": "P-1", "property": "relaxed structure and formation energy", "method": {"name": "r²SCAN+rVV10", "program": "our DFT code"}, "notes": ["A learned potential took the relaxation's first steps, and DFT finished it. No distortion of lower symmetry was looked for, except any that an order of spins or orbitals brings, so the crystal may be unstable against one.", "The values with spin–orbit coupling rest on a further run, with no atom moved. All the others leave it out. In our tests on six compounds, our DFT code and VASP differed by 0.01 eV per atom on average in the coupling's effect on the formation energy.", "The hull is built from a list of measured and predicted phases of these elements, in the same method. Most of those were relaxed by a learned potential and then loosely by DFT, which in a few left the potential's cell as it was.", "Without spin–orbit coupling, which lowers free atoms of Tl, Pb, Bi and Po, the cohesive energy is too high.", "A label such as Rb1 counts that element's sites, in the structure's order.", "The formation energy is relative to bcc Rb, fcc Pb, trigonal Se and orthorhombic S₈.", "Our list of phases has no other structure of this formula, so none was compared."], "caution": "Some of these results are doubtful; see the notes after them.", "structure": {"cell": {"a": 6.998, "b": 7.841, "c": 8.567, "alpha": 74.84, "beta": 72.89, "gamma": 67.63}, "sites": [["Rb", "2i", 0.0874, 0.1879, 0.1376], ["Rb", "2i", 0.3756, 0.5285, 0.3015], ["Pb", "2i", 0.3556, 0.064, 0.696], ["Se", "2i", 0.1386, 0.4037, 0.7212], ["S", "2i", 0.2776, 0.9349, 0.4794], ["S", "2i", 0.3788, 0.8155, 0.9365]], "relaxed_in": "r²SCAN+rVV10", "before_relaxation": {"source": "a calculated one from the Open Quantum Materials Database", "space_group": "P-1", "cell": {"a": 7.148, "b": 8.037, "c": 8.875, "alpha": 74.97, "beta": 72.14, "gamma": 66.94}, "sites": [["Rb", "2i", 0.0948, 0.1907, 0.1289], ["Rb", "2i", 0.3563, 0.5416, 0.2996], ["Pb", "2i", 0.3601, 0.0608, 0.6919], ["Se", "2i", 0.1568, 0.4013, 0.7205], ["S", "2i", 0.2665, 0.9586, 0.4754], ["S", "2i", 0.3725, 0.8165, 0.9259]]}}, "values": {"formation_energy_eV_per_atom": -0.896, "energy_above_hull_meV_per_atom": 74, "cohesive_energy_eV_per_atom": 3.17, "band_gap_eV": 1.65, "gap_is_direct": false, "least_direct_gap_eV": 1.67, "density_g_per_cm3": 4.23, "volume_Å3_per_atom": 34.12, "magnetic_order": "none", "formation_energy_with_spin_orbit_eV_per_atom": -0.877, "band_gap_with_spin_orbit_eV": 1.62, "least_direct_gap_with_spin_orbit_eV": 1.62, "dimensions_of_bonding": 3, "is_polar": false, "nearest_neighbours_Å": {"Pb–S": 2.43, "Pb–Se": 2.55, "Rb–S": 3.34, "Rb–Se": 3.36}, "neighbours": {"Rb1": "2 Se at 3.36 and 3.50 Å and 5 S at 3.39 to 3.67 Å", "Rb2": "4 S at 3.34 to 3.88 Å and 3 Se (1 at 3.49, 1 at 3.54 and 1 at 3.58 Å)", "Pb": "3 S (1 at 2.43, 1 at 2.57 and 1 at 2.60 Å) and 1 Se at 2.55 Å [PbS₃Se tetrahedron, angles 93 to 122°]", "Se": "1 Pb at 2.55 Å and 5 Rb at 3.36 to 3.58 Å", "S1": "2 Pb at 2.57 and 2.60 Å (87° apart) and 4 Rb at 3.39 to 3.88 Å", "S2": "1 Pb at 2.43 Å and 5 Rb at 3.34 to 3.59 Å"}, "shortest_distances_of_other_pairs_Å": {"Pb–Pb": 3.55, "Rb–Pb": 3.89}, "lowest_mixture_of_other_formulas": [{"formula": "Rb3PbSe3", "space_group": "Pnma", "share_of_atoms": 0.389, "formation_energy_eV_per_atom": -1.094, "structure_is_by_analogy": true}, {"formula": "Rb2S3", "space_group": "Cmc2_1", "share_of_atoms": 0.347, "formation_energy_eV_per_atom": -0.976, "structure_is_from": "the Materials Project"}, {"formula": "PbS", "space_group": "Fm-3m", "share_of_atoms": 0.167, "formation_energy_eV_per_atom": -0.671, "structure_is_from": "the Materials Project"}, {"formula": "Rb2Pb2S3", "space_group": "C2/c", "share_of_atoms": 0.097, "formation_energy_eV_per_atom": -0.96, "structure_is_from": "OQMD"}], "energy_above_that_mixture_meV_per_atom": 74}, "notes_on_the_results": {"notes": ["Through its 1 Se and 3 S, Pb shares an edge with 1 Pb. That count leaves out Rb.", "No moments survive from a start with parallel spins.", "The band gap is indirect, from a point near k = (−0.01, 0.3, 0.08) to Γ. At their nearest, the two edges' k-points lie 0.27 Å⁻¹ apart. The least direct gap lies at Γ. Here k is in the reciprocal axes of the conventional cell.", "Spin–orbit coupling narrows the gap in r²SCAN+rVV10 little, if at all. In our tests on such compounds of Pb, Bi or Po, that gap was typically 20 to 30% narrower than HSE06's, which may itself be too wide."], "on_the_method": {"known_error": "On compounds with a large volume per atom in our tests, it missed measured formation enthalpies by 0.06 eV per atom and volumes by 1.7% on average. Its competing phases and elements may have used any of our builds. Put on one zero, their energies agreed within 0.13 meV per atom in nine of ten, but about one magnetic run in fifty ended in another state."}}, "run_times": {"relaxation_and_ground_state": ["The learned potential PET-MAD, first guess at the structure, which DFT may not use (12 atoms): 9 s on 4 vCPUs (AMD EPYC).", "Our DFT code, r²SCAN+rVV10 single point, 2 runs (12 atoms): 11 s (24 k-points, spin-polarised) and 14 s (100 k-points) on 16 vCPUs (Intel Xeon).", "Our DFT code, r²SCAN+rVV10 single point (12 atoms, 18 k-points): 7 s on 4 vCPUs (Intel Xeon).", "Our DFT code, r²SCAN+rVV10 relaxation (12 atoms, 24 k-points, 8 steps): 10 s on 16 vCPUs (Intel Xeon).", "Our DFT code, r²SCAN+rVV10 single point with band energies, 3 runs (12 atoms, 36 k-points): from 7 s (bands at 15 k-points) to 26 s (bands at 104 k-points) on 16 vCPUs (Intel Xeon), summing to 46 s.", "Our DFT code, r²SCAN+rVV10+SOC single point with band energies (12 atoms, 18 k-points, bands at 13 k-points): 18 s on 16 vCPUs (Intel Xeon).", "Together these used 27 vCPU-minutes."]}}